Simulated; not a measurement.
{"formula": "Cs3HgH5", "space_group": "I4/mcm", "property": "spin–orbit splittings at the band edges", "method": {"name": "r²SCAN with spin–orbit coupling", "program": "dft", "known_error": "In our tests on 11 semiconductors with no atom heavier than tellurium, r²SCAN's split-off energies were typically 5% under the measured ones (in Carrier and Wei, arXiv:cond-mat/0403409), while its gaps are usually too narrow, and its spin splittings have had only one test against measurement (Sakano et al., arXiv:1205.3005)."}, "notes": ["The bands, and so the gap, were made self-consistent with spin–orbit coupling, with no atom moved.", "The crystal has an inversion, which with time reversal keeps every level twofold, so no band's spins are split.", "Coordinates of k are in the reciprocal axes of the conventional cell.", "The remaining notes are on the crystal's structure and ground state.", "The gap in r²SCAN is typically 20 to 30% too narrow, by our tests."], "values": {"r²SCAN_gap_without_the_coupling_eV": 3.13, "r²SCAN_gap_with_the_coupling_eV": 3.13, "valence_top_at": "Γ", "conduction_bottom_at": "near k = (0.12, 0.12, 0)", "valence_spin_splitting_meV": 0, "valence_spin_splitting_coefficient_α_eV_Å": 0, "conduction_spin_splitting_meV": 0, "conduction_spin_splitting_coefficient_α_eV_Å": 0}, "structure": {"cell": {"a": 8.395, "c": 12.651}, "sites": [["Cs", "4a", 0, 0, 0.25], ["Cs", "8h", 0.1804, 0.6804, 0], ["Hg", "4b", 0, 0.5, 0.25], ["H", "4c", 0, 0, 0], ["H", "16l", 0.1219, 0.6219, 0.3351]], "relaxed_in": "r²SCAN", "starting_structure": "a calculated one from the Alexandria database"}, "ground_state": {"method": "r²SCAN", "program": "dft", "energy_above_hull_meV_per_atom": 0, "magnetic_order": "none"}, "notes_on_the_results": {"notes": ["Without the coupling, neither edge is a threefold level that lies clear of the other bands, so no split-off energy is given."]}, "run_times": {"this_property": ["r²SCAN+SOC single point with band energies (18 atoms, 3×3×3 k-mesh, with a search for the band edges over many further k-points): 8 s on 16 vCPUs (AMD EPYC)."]}}